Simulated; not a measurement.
{"formula": "Ti2Mn2RhIrAl2", "space_group": "P-4m2", "property": "orbital make-up of the electronic states", "method": {"name": "r²SCAN, with Löwdin's projections of the states", "program": "our DFT code", "known_error": "In our tests on 61 crystals, our DFT code and VASP agreed within 0.05 eV on a centre and 1 point on a share nine times in ten, but another choice of orbitals often changes a share by 10 to 60% of itself, and typically moves a centre by 0.1 eV, or by 0.3 for an early metal's d and 0.7 for a metal's p."}, "notes": ["Our DFT code projects the states on free atoms' orbitals, made orthogonal by Löwdin's method, and our own script averages over energy, so counts and shares are approximate.", "A shell's centre is the mean energy of the middle 80% of its filled states, over all its element's atoms, and its marks are the means around their 10% and 90% points. Its count includes its share of the bonds, so a formally empty shell has one too.", "Energies are from the Fermi level, and states are counted down to −12 eV, or −17 for Ti 3d and Al 3p. A shell may have gaps between its marks, so its centre is a mean and needn't be a level. Weight in a distant band can pull a mark far out, and the centre too.", "Densities of states are of both spins, and are converged to about 5%, except beside narrow peaks and in dips. Those at the Fermi level are averaged over about 0.1 eV, so beside a steep edge they take in its tail.", "The rest of the states lies in shells that aren't named, such as most elements' outer s, or in no orbital, as between the atoms. Most metals' empty p shells aren't projected on, so their neighbours' counts and shares take in part of that weight.", "These states are calculated without spin–orbit coupling, which would split Ir 5d.", "The remaining notes are on the crystal's structure and ground state.", "r²SCAN can give a metal moments that are too large, or that the real one lacks, and can choose the wrong order."], "values": {"filled_shells": {"Ti 3d": {"electrons_per_atom": 2.9, "centre_eV": -2.62, "lower_mark_eV": -5.4, "upper_mark_eV": -0.9}, "Mn 3d": {"electrons_per_atom": 5.9, "centre_eV": -2.29, "lower_mark_eV": -4.6, "upper_mark_eV": -0.7}, "Rh 4d": {"electrons_per_atom": 8.4, "centre_eV": -3.45, "lower_mark_eV": -4.9, "upper_mark_eV": -1.9}, "Ir 5d": {"electrons_per_atom": 8.0, "centre_eV": -4.05, "lower_mark_eV": -5.6, "upper_mark_eV": -2.2}, "Al 3p": {"electrons_per_atom": 2.5, "centre_eV": -3.71, "lower_mark_eV": -6.2, "upper_mark_eV": -1.2}}, "states_at_the_fermi_level_per_eV_per_atom": 0.26, "mean_states_per_eV_per_atom_in_ranges_from_the_fermi_level": {"−1.5 to 0 eV": 0.72, "−0.3 to 0 eV": 0.22, "0 to 0.3 eV": 0.62, "0 to 1.5 eV": 0.82}, "shares_at_the_fermi_level_percent": {"Mn 3d": 51, "Ti 3d": 24, "Rh 4d": 6, "Ir 5d": 6, "Al 3p": 5, "the rest": 8}, "states_at_the_fermi_level_per_eV_per_atom_of_its_element": {"Ti 3d": 0.25, "Mn 3d": 0.53, "Rh 4d": 0.13, "Ir 5d": 0.12, "Al 3p": 0.049}}, "structure": {"cell": {"a": 4.23, "c": 6.183}, "sites": [["Ti", "2g", 0, 0.5, 0.2652], ["Mn", "1a", 0, 0, 0], ["Mn", "1c", 0.5, 0.5, 0.5], ["Rh", "1b", 0.5, 0.5, 0], ["Ir", "1d", 0, 0, 0.5], ["Al", "2g", 0, 0.5, 0.7404]], "relaxed_in": "r²SCAN", "starting_structure": "a calculated one from the Open Quantum Materials Database"}, "ground_state": {"method": "r²SCAN", "program": "our DFT code", "energy_above_hull_meV_per_atom": 25, "magnetic_order": "antiferromagnetic"}, "notes_on_the_results": {"notes": ["Within 1.5 eV of the Fermi level the density of states, per eV and atom and averaged over about 0.1 eV, is highest (1.40) at +1.30 eV. Within 1.5 eV of the Fermi level it is lowest (0.22) at −0.10 eV."]}, "run_times": {"this_property": ["Our DFT code, r²SCAN single point with density of states (16 atoms, 270 k-points, 1,408-point k-mesh for the density of states, spin-polarised): 1.7 min on 16 vCPUs (AMD EPYC)."]}}